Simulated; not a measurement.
{"material": "amorphous Zr₅₁Si₄₉ oxynitride with 33% N", "nominal_atomic_percent": {"N": 20.85, "O": 42.34, "Si": 18.04, "Zr": 18.77}, "how_its_cells_were_made": "The learned potential PET-MAD-S 1.6 cooled 6 melts of about 98 atoms (starting temperature 3800 to 4400 K) at 84 to 97 K/ps, with its pressure corrected to DFT's, to 45% of their starting temperature, and then to 300 K in a few ps. VASP, in r²SCAN+rVV10 without spin, then relaxed each glass's atoms and volume at 0 K. Springs kept the hot anions from pairing. So fast a quench leaves more disorder than a real glass has, and the composition may really crystallise or unmix.", "cell": "Number 5 of 6. One cell's values scatter about the glass's.", "atoms_in_the_cell": {"N": 20, "O": 40, "Si": 17, "Zr": 18}, "structure": {"method": "A learned potential's quench, last relaxed in r²SCAN+rVV10 by our DFT code.", "cubic_cell_side_angstrom": 10.474, "positions_angstrom": {"N": [[7.16, 0.16, 2.92], [7.59, 8.16, 9.18], [8.37, 9.32, 6.35], [9.62, 9.94, 3.79], [10.35, 2.2, 9.95], [6.69, 3.17, 9.1], [2.18, 2.67, 8.7], [4.58, 2.85, 7.52], [6.0, 4.2, 3.15], [3.31, 1.87, 5.25], [9.01, 9.77, 0.84], [6.85, 3.78, 6.11], [0.07, 10.35, 8.36], [1.95, 1.0, 0.52], [0.01, 7.17, 6.4], [6.4, 7.53, 6.83], [9.2, 3.26, 7.6], [1.18, 3.27, 3.36], [9.16, 6.92, 3.56], [7.74, 4.97, 0.42]], "O": [[3.37, 4.82, 2.64], [6.53, 8.53, 4.36], [9.38, 4.76, 5.46], [8.36, 6.05, 7.56], [5.99, 5.83, 8.92], [1.81, 6.62, 0.14], [3.69, 2.2, 2.56], [7.37, 7.87, 1.43], [2.44, 8.99, 9.73], [1.2, 8.91, 1.43], [6.73, 2.26, 1.04], [1.82, 0.33, 3.46], [5.48, 6.57, 2.31], [5.01, 4.58, 0.57], [4.27, 10.42, 3.75], [0.82, 0.7, 5.93], [0.0, 5.34, 1.53], [6.89, 1.27, 7.02], [2.11, 3.63, 0.81], [1.38, 8.85, 4.92], [5.02, 10.29, 1.26], [4.84, 8.99, 8.65], [6.91, 0.45, 9.57], [1.4, 6.47, 3.92], [2.51, 8.77, 7.1], [10.44, 5.14, 9.35], [6.9, 5.97, 4.64], [9.35, 1.55, 2.34], [4.56, 1.68, 9.93], [4.42, 4.81, 5.36], [1.01, 3.4, 6.34], [4.03, 7.92, 5.12], [2.14, 5.56, 6.96], [5.45, 9.88, 6.12], [3.58, 8.3, 1.62], [8.63, 4.13, 3.03], [8.75, 2.11, 5.01], [3.27, 0.45, 7.9], [5.94, 1.87, 4.31], [9.75, 7.4, 0.11]], "Si": [[0.25, 6.11, 0.17], [1.55, 2.49, 10.3], [7.07, 6.83, 8.23], [5.97, 4.65, 4.87], [8.53, 3.44, 6.02], [2.53, 3.46, 2.38], [8.37, 8.31, 0.19], [6.3, 4.69, 10.05], [6.18, 1.76, 10.1], [8.74, 10.45, 2.38], [2.35, 8.05, 0.61], [4.89, 5.06, 2.15], [5.51, 8.29, 5.65], [6.26, 2.76, 7.38], [4.38, 1.62, 3.99], [3.33, 9.34, 8.4], [3.69, 1.91, 8.58]], "Zr": [[0.06, 5.26, 7.23], [6.69, 9.69, 8.01], [8.32, 7.11, 5.64], [10.39, 9.3, 6.62], [0.27, 1.47, 3.99], [7.59, 5.88, 2.46], [7.36, 2.49, 2.85], [5.76, 8.86, 2.33], [0.22, 8.28, 3.27], [0.23, 10.47, 10.34], [2.85, 10.34, 5.41], [7.33, 0.11, 5.05], [3.08, 3.67, 6.37], [3.1, 0.04, 1.82], [2.21, 7.08, 5.65], [10.44, 4.98, 3.51], [8.88, 3.63, 9.67], [0.4, 1.92, 7.7]]}}, "density": {"method": "The volume that VASP's r²SCAN+rVV10 gave after the learned potential's quench.", "known_error": "It was 4% from the measured density (root mean square) in 45 oxide glasses and dense films.", "g_per_cm3": 4.39}, "thermal_conductivity": {"method": "Calculated by the harmonic theory of Allen and Feldman, in r²SCAN+rVV10 without spin, by our plane-wave PAW DFT code. That relaxed the cell's atoms again at its volume, to 0.003 eV/Å, and found its force constants by perturbation theory, at 500 eV and Γ. They were interpolated to 4×4×4 wavevectors, with the long-ranged forces of the Born charges. A mode's diffusivity sums its couplings to the others by the heat flux, and we gave that sum's delta function a Gaussian's standard deviation of 1.4 meV, which is four spacings of the lower half of the modes. The modes have Bose–Einstein statistics, and the structure is frozen at every temperature. Anharmonicity, the long free paths of sound waves, any electrons' heat and a film's interfaces are left out.", "known_error": "It usually reads low, and it failed its check on films. For about 55 bulk oxide glasses at room temperature, it gave a median 0.8 of the measured value, and 0.65 to 1.1 for eight in ten. About a quarter of those were measured as diffusivities, which we multiplied by our own heat capacities. For 19 oxide and nitride films the median was 0.8 too, but that range was 0.5 to 1.6, and it predicted the changes between one laboratory's films no better than assuming none. In–Zn and In–Ga–Zn oxides read 0.45 to 0.75, and no oxide of Hf or Zr could be checked. Other temperatures are nearly unchecked, and the cold values can be much lower still, as Si₃N₄'s was at 100 K.", "at_300_k_w_per_m_k": 0.935, "along_x_y_and_z_at_300_k_w_per_m_k": [0.921, 0.917, 0.969], "by_temperature_w_per_m_k": {"100 K": 0.422, "150 K": 0.614, "200 K": 0.755, "250 K": 0.859, "300 K": 0.935, "400 K": 1.04, "500 K": 1.1, "600 K": 1.13}}, "dielectric_response": {"method": "Perturbation theory in r²SCAN+rVV10 by our DFT code, on a shifted 2×2×2 mesh, with the ions' part from the harmonic modes at Γ. One soft mode can dominate that part in a cell.", "known_error": "These weren't themselves checked against measurements. In 356 oxide cells both constants were a median 2% above those of a method in VASP, whose static constant erred by about 25% against measured oxides. That one was 1.6 to 1.8 times too high for five of nine films with much La or Zr, and only 0.4 to 0.6 of the four highest measured constants, those of Nb₂O₅, SrTa₂O₆, LaLuO₃ and a bismuth borate.", "electronic_dielectric_constant": 4.53, "static_dielectric_constant": 16.7, "mean_born_charges_e": {"N": -2.81, "O": -2.26, "Si": 3.49, "Zr": 4.84}}, "run_times": ["r²SCAN+rVV10 relaxation, perturbation theory with a field and Allen–Feldman sums in our DFT code (95 atoms): 495 s on 16 vCPUs (AMD EPYC)."]}